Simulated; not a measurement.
{"material": "amorphous Al₈₄Y₁₆ oxide", "family": "amorphous high-κ oxides", "design": {"base": "Al", "second": "Y", "second_percent": 16, "third": null, "third_percent": 0, "fourth": null, "fourth_percent": 0, "nitrogen": 0}, "nominal_atomic_percent": {"Al": 33.6, "O": 60.0, "Y": 6.4}, "method": "The learned potential PET-MAD-S 1.6 cooled 6 melts of about 100 atoms (starting temperature 3000 to 3600 K) at 66 to 78 K/ps, with its pressure corrected to DFT's, to 45% of their starting temperature, and then to 300 K in a few ps. r²SCAN+rVV10 then relaxed each glass's atoms and volume at 0 K. Springs kept the hot anions from pairing. So fast a quench leaves more disorder than a real glass has, and the composition may really crystallise or unmix. VASP then calculated the cells in r²SCAN+rVV10 at one k-point, without spin. A cell counts as relaxed if no force is over 0.15 eV/Å. A learned potential proposes how the ions follow a strain or a field, and directions in which it slides are pinned. That can leave one cell's modulus a fifth too high. The moduli are Voigt's averages, an upper bound. Neighbours are counted within 1.32 times the cation's usual distance to its three nearest anions, and their means are over the cations. The mean bond length averages each kind of bond's median. The formation energy is from the elements' crystals and molecules, whose runs had their own cutoff and k-meshes, with no correction. The electrons' responses are plain r²SCAN's. The spectrum is of independent electrons on a finer mesh, with the empty bands raised by HSE06's shift. Tauc's line is fitted where α is 30,000 to 200,000 per cm, and no gap is given where it ends well below the cells' lowest transitions. The index is at 633 nm, from ε∞ in a finite field, with that spectrum's dispersion.", "check_against_measurements": {"summary": "Against measurements on dense films and bulk glasses of oxides and oxynitrides, this method's mean error, and its root-mean-square error in a change, were: density 1% low and 5% (45 cases); Young's modulus 18% low and 21% (29 cases); index 1% high and 3% (34 cases); dielectric constant κ 3% low and 37% (76 cases); Tauc gap 13% low and 23% (31 cases, and 1 with no value). Over amorphous materials of all sorts, they were 1% high and 2% for 50 bond lengths, and 1% high and 13% for 53 coordination numbers. No formation energy or thermal conductivity was compared.", "properties": {"density": {"bar": "met", "least_change_taken_as_resolved": "12%"}, "Young's modulus": {"bar": "missed, with an error in a change of 21% (23% among films), against a bar of 11% and 64% for predicting no change", "least_change_taken_as_resolved": "26%"}, "refractive index": {"bar": "missed, with an error in a change of 4.1% among films, against a bar of 3.5% and 19% for predicting no change", "least_change_taken_as_resolved": "7%"}, "dielectric constant κ": {"bar": "missed, with an error in a change of 37% (45% among films), against a bar of 15% and 90% for predicting no change", "least_change_taken_as_resolved": "57%"}, "Tauc gap": {"bar": "missed, with an error in a change of 23%, against a bar of 9% and 39% for predicting no change", "least_change_taken_as_resolved": "26%"}, "mean bond length": {"bar": "missed, with an error in a change of 2.7% among films, against a bar of 2% and 22% for predicting no change", "least_change_taken_as_resolved": "4%"}, "mean coordination number": {"bar": "missed, with an error in a change of 13% (15% among films), against a bar of 10% and 69% for predicting no change", "least_change_taken_as_resolved": "17%"}}}, "density_g_per_cm3": {"mean": 3.599, "standard_error": 0.034, "cells": 6}, "youngs_modulus_gpa": {"mean": 148.306, "standard_error": 5.981, "cells": 6}, "refractive_index": {"mean": 1.74, "standard_error": 0.009, "cells": 4}, "static_dielectric_constant": {"mean": 9.913, "standard_error": 0.392, "cells": 4}, "tauc_gap_ev": {"mean": 5.929, "standard_error": 0.121, "cells": 4}, "mean_coordination": {"mean": 4.842, "standard_error": 0.058, "cells": 6}, "mean_bond_length_angstrom": {"mean": 1.919, "standard_error": 0.009, "cells": 6}, "formation_energy_ev_per_atom": {"mean": -3.338, "standard_error": 0.007, "cells": 6}, "reuss_lower_bound_on_youngs_modulus_gpa": 137.361, "neighbours": {"Al": {"O": {"number": 4.47, "median_distance_angstrom": 1.8}}, "O": {"Al": {"number": 2.508, "median_distance_angstrom": 1.8}, "Y": {"number": 0.719, "median_distance_angstrom": 2.333}}, "Y": {"O": {"number": 6.816, "median_distance_angstrom": 2.333}}}, "spectrum": {"note": "Near and below the gap it includes the defect states that so fast a quench leaves.", "photon_energy_ev": [4.9, 5.4, 5.9, 6.4, 6.9, 7.4, 7.9, 8.4, 8.9], "epsilon_2": [0.0, 0.002, 0.032, 0.163, 0.334, 0.642, 1.121, 1.558, 2.038]}, "notes_on_the_results": {"remarks": ["HSE06's highest filled and lowest empty levels at Γ, which may be a defect's, lie 5.18, 5.37, 5.50, 5.51 eV apart in the cells. It puts the six levels on each side of the gap 1.18 eV further apart, on average, than r²SCAN does.", "Tauc's line is fitted to the cells' mean r²SCAN spectrum of independent electrons, raised by that much, where α is 30,000 to 200,000 cm⁻¹. α first reaches 10,000 cm⁻¹ at 6.05 eV and 100,000 cm⁻¹ at 7.35 eV.", "The cells' own indices are 1.727, 1.766, 1.735, 1.733, and those cells' mean density is 3.616 g/cm³."]}, "run_times": ["melt and quench on the learned potential PET-MAD-S 1.6 (with VASP's single points, to correct its pressure), 6 runs (100 atoms): 2,383 to 8,723 s each on 4 vCPUs (AMD EPYC, Intel Xeon).", "r²SCAN+rVV10 relaxation in VASP, 6 runs (100 atoms): 163 to 638 s each on 16 vCPUs (AMD EPYC, Intel Xeon).", "r²SCAN response to a field in VASP, 4 runs (100 atoms): 770 to 1,742 s each on 16 vCPUs (AMD EPYC, Intel Xeon).", "r²SCAN+rVV10 force constants in VASP, 4 runs (100 atoms): 373 to 624 s each on 16 vCPUs (AMD EPYC, Intel Xeon).", "r²SCAN+rVV10 elastic constants in VASP, 6 runs (100 atoms): 603 to 1,161 s each on 16 vCPUs (AMD EPYC, Intel Xeon).", "HSE06 levels in VASP, 4 runs (100 atoms): 166 to 264 s each on 16 vCPUs (AMD EPYC, Intel Xeon).", "r²SCAN optical spectrum in VASP, 4 runs (100 atoms): 353 to 592 s each on 16 vCPUs (AMD EPYC, Intel Xeon)."]}